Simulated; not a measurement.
{"formula": "V2Pt3Zn", "space_group": "P4/mmm", "property": "magnetic ground state among collinear orders", "method": {"name": "r²SCAN", "program": "dft", "known_error": "On metals of V to Ni other than oxides and halides in our tests, it told rightly whether a magnet has a net moment or is an antiferromagnet in 82 of 96, made strong magnets' net moments 14% too large on average, and gave moments to 13 of 22 that have no magnetic order. Its competing phases and elements may have used any of our builds. Put on one zero, their energies agreed within 0.13 meV per atom in nine of ten, but about one magnetic run in fifty ended in another state."}, "notes": ["The moments are spins alone, and a site's is that within a sphere whose radius is about 0.4 of its atom's shortest bond.", "The values with spin–orbit coupling rest on a further run, with no atom moved and the spins started along c. All the others leave it out.", "Plain r²SCAN's moments in the antiferromagnetic metals that we tested were about right where the measured ones are large, but 1 to 2 μB too high where those are about 2 μB or less. Plain r²SCAN also gives moments, small or large, to many metals that have no magnetic order."], "caution": "Some of these results are doubtful; see the notes after them.", "values": {"magnetic_order": "antiferromagnetic", "kind_of_order_is_decided_in_this_method": true, "net_moment_μB_per_formula_unit": 0.0, "site_moments_μB": {"V": [1.46, -1.46]}, "with_spin_orbit": {"sizes_of_spin_moments_μB": {"V": 1.42}}, "without_it_on_the_same_k_points": {"sizes_of_spin_moments_μB": {"V": 1.43}}, "list_of_orders": [{"order": "spins opposed in all of the V–V pairs at 2.73 Å, none at 3.84 Å and none at 7.49 Å (1.1 μB on V)", "energy_meV_per_magnetic_atom": -56}, {"order": "spins opposed in all of the V–V pairs at 2.73 Å, none at 3.84 Å and all at 7.49 Å (1.1 μB on V)", "energy_meV_per_magnetic_atom": -51}, {"order": "spins opposed in all of the V–V pairs at 2.73 Å, all at 3.84 Å and all at 7.49 Å (1.0 μB on V)", "energy_meV_per_magnetic_atom": -48}, {"order": "spins opposed in all of the V–V pairs at 2.73 Å, all at 3.84 Å and none at 7.49 Å (1.0 μB on V)", "energy_meV_per_magnetic_atom": -48}, {"order": "the ground state's order (spins opposed in half of the V–V pairs at 2.73 Å, all at 3.84 Å and all at 7.49 Å)", "energy_meV_per_magnetic_atom": -47}, {"order": "no moments", "energy_meV_per_magnetic_atom": 0}]}, "structure": {"cell": {"a": 2.761, "c": 11.263}, "sites": [["V", "2g", 0, 0, 0.1706], ["Pt", "1c", 0.5, 0.5, 0], ["Pt", "2h", 0.5, 0.5, 0.3348], ["Zn", "1b", 0, 0, 0.5]], "relaxed_in": "r²SCAN", "starting_structure": "a calculated one from the Alexandria database"}, "ground_state": {"method": "r²SCAN", "program": "dft", "energy_above_hull_meV_per_atom": 17}, "notes_on_the_results": {"notes": ["By their coarse meshes of k-points, the list's energies can be several meV off.", "Spins are opposed in half of the V–V pairs at 2.76 Å and in all at 3.84 Å. Only some starts reach its moments, and DFT often gives such a metal moments that the real one lacks, so this one's may not be real.", "This is the lowest state found from 15 collinear starts. The list's distances and energies, per V, are from rougher runs with fewer k-points, on the structure relaxed from parallel spins. With the two compared states relaxed and with the full k-points, this state lies 65 meV per V below the state without moments. The order that is lowest in the list ends 5.1 meV per V above this one. The list leaves out further states, from −43 up.", "In its magnetic order, a distortion strains the crystal by up to 0.4%, which is averaged out in the structure that is given."]}}